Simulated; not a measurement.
{"series": "A metal's adatom takes a ligand from the terrace and desorbs (the metal and its face: Al on NiAl(110); the element that it takes: F; its other ligands, which are O atoms: 0; the atoms of that element on the cell's terrace: 1)", "what_changes": "the atoms of that element that it already has", "about": "These values are gathered from the members' own records, and the series may have further members that aren't given here. A pair of members is compared in the methods that have both. The methods disagree on it if two put it in opposite orders, each by more than any stated margin, and it's otherwise too close to tell if one is within that margin. Signs are counted likewise. A percentage is null where the mean size is within the margin. Agreement between methods doesn't show that they're right.", "quantities": [{"quantity": "the barrier to the ligand's uptake, from the lowest earlier minimum, in eV", "methods_and_checks": ["Plane-wave PAW DFT on slabs in the DFT code, with no zero-point terms. A learned potential proposed the structures, r²SCAN+rVV10 converged them, and any other method is a single point on those. This sort of step hasn't been checked against measurements. In a related check of 14 measured bonds of H, O, Cl and I atoms to metals, r²SCAN+rVV10 overbound by a mean 12% (28% in the four with a halogen), where RPBE erred by 5%. RPBE has no dispersion term, so can put a state that dispersion binds, as it does a large adsorbed molecule, far too high. The methods' agreement is therefore also counted without it. Each member's path starts from just one arrangement. So a difference of several tenths of an eV, or as much as a barrier itself, may only reflect the side from which the ligand comes, or a missed path."], "members": [{"member": "0", "note": "Its own record lists a doubt.", "r²SCAN+rVV10": 0.08, "rev-vdW-DF2": 0.03, "RPBE": 0.04}, {"member": "2", "note": "Its own record lists a doubt. Its path ends 0.69 eV above the lowest adsorbed product found.", "r²SCAN+rVV10": 0.06, "rev-vdW-DF2": 0.02, "RPBE": 0.04}], "agreement": {"margin": 0.03, "all methods but RPBE": {"on_each_member's_sign": {"agree": 0, "disagree": 0, "too_close_to_tell": 2}, "on_each_pair's_order": {"agree": 0, "disagree": 0, "too_close_to_tell": 1}}, "all methods": {"on_each_member's_sign": {"agree": 0, "disagree": 0, "too_close_to_tell": 2}, "on_each_pair's_order": {"agree": 0, "disagree": 0, "too_close_to_tell": 1}}, "rev-vdW-DF2 against r²SCAN+rVV10": {"on_each_member's_sign": {"agree": 0, "disagree": 0, "too_close_to_tell": 2}, "on_each_pair's_order": {"agree": 0, "disagree": 0, "too_close_to_tell": 1}, "mean_difference": -0.045, "mean_absolute_difference_as_percent_of_the_mean_size": 64.3, "mean_absolute_difference_in_changes_between_members_as_percent_of_their_mean_size": null}, "RPBE against r²SCAN+rVV10": {"on_each_member's_sign": {"agree": 2, "disagree": 0}, "on_each_pair's_order": {"agree": 0, "disagree": 0, "too_close_to_tell": 1}, "mean_difference": -0.03, "mean_absolute_difference_as_percent_of_the_mean_size": 42.9, "mean_absolute_difference_in_changes_between_members_as_percent_of_their_mean_size": null}}}, {"quantity": "the reaction energy of the ligand's uptake, to the lowest adsorbed product found, in eV", "methods_and_checks": ["Plane-wave PAW DFT on slabs in the DFT code, with no zero-point terms. A learned potential proposed the structures, r²SCAN+rVV10 converged them, and any other method is a single point on those. This sort of step hasn't been checked against measurements. In a related check of 14 measured bonds of H, O, Cl and I atoms to metals, r²SCAN+rVV10 overbound by a mean 12% (28% in the four with a halogen), where RPBE erred by 5%. RPBE has no dispersion term, so can put a state that dispersion binds, as it does a large adsorbed molecule, far too high. The methods' agreement is therefore also counted without it."], "members": [{"member": "0", "note": "Its own record lists a doubt.", "r²SCAN+rVV10": -1.51, "rev-vdW-DF2": -1.28, "RPBE": -1.45}, {"member": "2", "note": "Its own record lists a doubt.", "r²SCAN+rVV10": -0.85, "rev-vdW-DF2": -0.74, "RPBE": -0.67}], "agreement": {"margin": 0.03, "all methods but RPBE": {"on_each_member's_sign": {"agree": 2, "disagree": 0}, "on_each_pair's_order": {"agree": 1, "disagree": 0}}, "all methods": {"on_each_member's_sign": {"agree": 2, "disagree": 0}, "on_each_pair's_order": {"agree": 1, "disagree": 0}}, "rev-vdW-DF2 against r²SCAN+rVV10": {"on_each_member's_sign": {"agree": 2, "disagree": 0}, "on_each_pair's_order": {"agree": 1, "disagree": 0}, "mean_difference": 0.17, "mean_absolute_difference_as_percent_of_the_mean_size": 14.4, "mean_absolute_difference_in_changes_between_members_as_percent_of_their_mean_size": 18.2}, "RPBE against r²SCAN+rVV10": {"on_each_member's_sign": {"agree": 2, "disagree": 0}, "on_each_pair's_order": {"agree": 1, "disagree": 0}, "mean_difference": 0.12, "mean_absolute_difference_as_percent_of_the_mean_size": 10.2, "mean_absolute_difference_in_changes_between_members_as_percent_of_their_mean_size": 18.2}}}, {"quantity": "the desorption energy of the lowest adsorbed product found, in eV", "methods_and_checks": ["Plane-wave PAW DFT on slabs in the DFT code, with no zero-point terms. A learned potential proposed the structures, r²SCAN+rVV10 converged them, and any other method is a single point on those. This sort of step hasn't been checked against measurements. In a related check of 14 measured bonds of H, O, Cl and I atoms to metals, r²SCAN+rVV10 overbound by a mean 12% (28% in the four with a halogen), where RPBE erred by 5%. RPBE has no dispersion term, so can put a state that dispersion binds, as it does a large adsorbed molecule, far too high. The methods' agreement is therefore also counted without it."], "members": [{"member": "0", "note": "Its own record lists a doubt.", "r²SCAN+rVV10": 2.71, "rev-vdW-DF2": 2.14, "RPBE": 1.87}, {"member": "2", "note": "Its own record lists a doubt.", "r²SCAN+rVV10": 2.18, "rev-vdW-DF2": 1.85, "RPBE": 1.15}], "agreement": {"margin": 0.03, "all methods but RPBE": {"on_each_member's_sign": {"agree": 2, "disagree": 0}, "on_each_pair's_order": {"agree": 1, "disagree": 0}}, "all methods": {"on_each_member's_sign": {"agree": 2, "disagree": 0}, "on_each_pair's_order": {"agree": 1, "disagree": 0}}, "rev-vdW-DF2 against r²SCAN+rVV10": {"on_each_member's_sign": {"agree": 2, "disagree": 0}, "on_each_pair's_order": {"agree": 1, "disagree": 0}, "mean_difference": -0.45, "mean_absolute_difference_as_percent_of_the_mean_size": 18.4, "mean_absolute_difference_in_changes_between_members_as_percent_of_their_mean_size": 45.3}, "RPBE against r²SCAN+rVV10": {"on_each_member's_sign": {"agree": 2, "disagree": 0}, "on_each_pair's_order": {"agree": 1, "disagree": 0}, "mean_difference": -0.935, "mean_absolute_difference_as_percent_of_the_mean_size": 38.2, "mean_absolute_difference_in_changes_between_members_as_percent_of_their_mean_size": 35.8}}}, {"quantity": "the reaction energy, to the product in the gas, in eV", "methods_and_checks": ["Plane-wave PAW DFT on slabs in the DFT code, with no zero-point terms. A learned potential proposed the structures, r²SCAN+rVV10 converged them, and any other method is a single point on those. This sort of step hasn't been checked against measurements. In a related check of 14 measured bonds of H, O, Cl and I atoms to metals, r²SCAN+rVV10 overbound by a mean 12% (28% in the four with a halogen), where RPBE erred by 5%. RPBE has no dispersion term, so can put a state that dispersion binds, as it does a large adsorbed molecule, far too high. The methods' agreement is therefore also counted without it."], "members": [{"member": "0", "note": "Its own record lists a doubt.", "r²SCAN+rVV10": 1.2, "rev-vdW-DF2": 0.85, "RPBE": 0.43}, {"member": "2", "note": "Its own record lists a doubt.", "r²SCAN+rVV10": 1.33, "rev-vdW-DF2": 1.11, "RPBE": 0.48}], "agreement": {"margin": 0.03, "all methods but RPBE": {"on_each_member's_sign": {"agree": 2, "disagree": 0}, "on_each_pair's_order": {"agree": 1, "disagree": 0}}, "all methods": {"on_each_member's_sign": {"agree": 2, "disagree": 0}, "on_each_pair's_order": {"agree": 1, "disagree": 0}}, "rev-vdW-DF2 against r²SCAN+rVV10": {"on_each_member's_sign": {"agree": 2, "disagree": 0}, "on_each_pair's_order": {"agree": 1, "disagree": 0}, "mean_difference": -0.285, "mean_absolute_difference_as_percent_of_the_mean_size": 22.5, "mean_absolute_difference_in_changes_between_members_as_percent_of_their_mean_size": 100.0}, "RPBE against r²SCAN+rVV10": {"on_each_member's_sign": {"agree": 2, "disagree": 0}, "on_each_pair's_order": {"agree": 1, "disagree": 0}, "mean_difference": -0.81, "mean_absolute_difference_as_percent_of_the_mean_size": 64.0, "mean_absolute_difference_in_changes_between_members_as_percent_of_their_mean_size": 61.5}}}]}